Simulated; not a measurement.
{"formula": "C2H12Br4HgN2O", "space_group": "P2_1/m", "property": "orbital make-up of the electronic states", "method": {"name": "r²SCAN+rVV10, with Löwdin's projections of the states", "program": "our DFT code", "known_error": "In our tests on 61 crystals, our DFT code and VASP agreed within 0.05 eV on a centre and 1 point on a share nine times in ten, but another choice of orbitals often changes a share by 10 to 60% of itself, and typically moves a centre by 0.1 eV, or by 0.3 for an early metal's d and 0.7 for a metal's p."}, "notes": ["Our DFT code projects the states on free atoms' orbitals, made orthogonal by Löwdin's method, and our own script averages over energy, so counts and shares are approximate.", "A shell's centre is the mean energy of the middle 80% of its filled states, over all its element's atoms, and its marks are the means around their 10% and 90% points. Its count includes its share of the bonds, so a formally empty shell has one too.", "What a shell has below the lowest energy that is counted, as in the 2s bands of N, O and F, is left out, so its count can be short.", "Energies are from the valence-band top, and states are counted down to −12 eV, or −17 for Hg 5d. A shell may have gaps between its marks, so its centre is a mean and needn't be a level. Weight in a distant band can pull a mark far out, and the centre too.", "The shares of the highest filled and the lowest empty state are means over any states that are degenerate with them. Those within 0.3 eV can differ, since a flatter band nearby can outweigh that state.", "These states are calculated without spin–orbit coupling, which would split Br 4p and Hg 5d.", "The remaining notes are on the crystal's structure and ground state.", "In a crystal of molecules, the gap in r²SCAN+rVV10 was typically 35 to 45% narrower than by G₀W₀ in our tests."], "caution": "Some of these results are doubtful; see the notes after them.", "structure": {"cell": {"a": 6.452, "b": 11.004, "c": 8.254, "beta": 105.39}, "sites": [["N", "4f", 0.1923, 0.0431, 0.2056], ["H", "4f", 0.0611, 0.6816, 0.6105], ["H", "4f", 0.1313, 0.1252, 0.2302], ["H", "4f", 0.1496, 0.5231, 0.2791], ["H", "4f", 0.1674, 0.0834, 0.954], ["H", "4f", 0.2069, 0.5726, 0.0079], ["H", "4f", 0.3581, 0.0488, 0.244], ["Hg", "2e", 0.411, 0.25, 0.7335], ["C", "4f", 0.1203, 0.0098, 0.0248], ["O", "2e", 1.0049, 0.25, 0.3482], ["Br", "2e", 0.4967, 0.25, 0.0691], ["Br", "2e", 0.8237, 0.25, 0.6983], ["Br", "4f", 0.2844, 0.0305, 0.6343]], "relaxed_in": "r²SCAN+rVV10", "starting_structure": "a measured one from the Crystallography Open Database"}, "values": {"filled_shells": {"N 2p": {"electrons_per_atom": 3.9, "centre_eV": -8.0, "lower_mark_eV": -9.7, "upper_mark_eV": -5.4}, "H 1s": {"electrons_per_atom": 0.5, "centre_eV": -6.69, "lower_mark_eV": -9.9, "upper_mark_eV": -3.5}, "Hg 5d": {"electrons_per_atom": 10.0, "centre_eV": -5.31, "lower_mark_eV": -5.6, "upper_mark_eV": -4.0}, "C 2p": {"electrons_per_atom": 2.9, "centre_eV": -5.58, "lower_mark_eV": -9.2, "upper_mark_eV": -3.4}, "O 2p": {"electrons_per_atom": 5.0, "centre_eV": -4.37, "lower_mark_eV": -7.8, "upper_mark_eV": -1.7}, "Br 4p": {"electrons_per_atom": 5.6, "centre_eV": -0.91, "lower_mark_eV": -2.9, "upper_mark_eV": -0.2}}, "shares_within_0.3_eV_of_the_valence_band_top_percent": {"Br 4p": 92, "Hg 5d": 5, "O 2p": 1, "C 2p": 1, "the rest": 1}, "shares_within_0.3_eV_of_the_conduction_band_bottom_percent": {"Br 4p": 35, "H 1s": 6, "O 2p": 1, "the rest": 58}, "shares_of_the_highest_filled_state_percent": {"Br 4p": 90, "Hg 5d": 6, "O 2p": 2, "the rest": 1}, "shares_of_the_lowest_empty_state_percent": {"Br 4p": 32, "H 1s": 8, "O 2p": 1, "Hg 5d": 1, "the rest": 58}}, "ground_state": {"method": "r²SCAN+rVV10", "program": "our DFT code", "energy_above_hull_meV_per_atom": 71, "magnetic_order": "none"}, "notes_on_the_results": {"notes": ["The rest of the states lies in shells that aren't named, such as most elements' outer s, or in no orbital, as between the atoms. At the conduction-band bottom it is so large that the named shells are a poor description. Most metals' empty p shells aren't projected on, so their neighbours' counts and shares take in part of that weight."]}, "run_times": {"this_property": ["Our DFT code, r²SCAN+rVV10 single point with density of states (44 atoms, 48 k-points, 315-point k-mesh for the density of states): 90 s on 16 vCPUs (Intel Xeon)."]}}